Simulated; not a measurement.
{"formula": "Sr3Fe2RuO9", "space_group": "P-3m1", "property": "magnetocrystalline anisotropy and orbital moments", "method": {"name": "r²SCAN with spin–orbit coupling, by second variation with a local stand-in for r²SCAN's exchange–correlation kernel in the spins' response", "program": "dft", "known_error": "On 20 ferromagnetic metals in our tests, given their measured structures and orders, it had the measured easy direction for 15 and the anisotropy constant within a factor of two for 10, but another order can reverse its sign."}, "notes": ["These values belong to the calculated collinear order, which may well not be the real one, and another order would have others.", "The finest k-mesh has 2,304 points, with 105 empty bands and a smearing of 0.1 eV.", "An element's sites are numbered as they come in the structure.", "The remaining notes are on the crystal's structure and ground state.", "r²SCAN+U can choose the wrong magnetic order, or give one to a crystal that really has none."], "caution": "The crystal's structure or ground state is in some doubt; see the notes after the results.", "structure": {"cell": {"a": 5.513, "c": 6.772}, "sites": [["Sr", "1a", 0, 0, 0], ["Sr", "2d", "1/3", "2/3", 0.3293], ["Fe", "2d", "1/3", "2/3", 0.838], ["Ru", "1b", 0, 0, 0.5], ["O", "3e", 0.5, 0, 0], ["O", "6i", 0.1655, 0.8345, 0.665]], "relaxed_in": "r²SCAN+U (U = 2.5 eV on Fe)", "starting_structure": "a calculated one from the Alexandria database"}, "values": {"anisotropy_constant_MJ_per_m3": null}, "ground_state": {"method": "r²SCAN+U", "program": "dft", "energy_above_hull_meV_per_atom": 17, "magnetic_order": "ferrimagnetic"}, "notes_on_the_results": {"notes": ["None of the figures below is given as a value, since it is an oxide or a halide that comes out as a metal, which is often false and then spoils the anisotropy.", "Spin–orbit coupling is added to the collinear state by second variation. In r²SCAN the spin moments within atomic spheres are Fe 3.54, Ru −1.37, O1 0.15, O2 −0.04 μB. This calculation leaves out the U, so its moments and gap differ from the ground state's. The net spin moment gives μ₀M = 0.39 T. The magnetic atoms are taken to be those of Fe and Ru.", "The spins come out lying in the plane at right angles to c. Along c they cost 0.0360 meV per magnetic atom more, so K = −0.097 MJ/m³, to within about 0.005 from the k-points and their smearing.", "Orbital moments within atomic spheres, in second variation, with the spins along c and then along a, and positive where parallel to the atom's spin: Fe 0.013 and 0.013; Ru −0.020 and −0.022; O2 0.003 and 0.003 μB.", "In the calculated order, spins are parallel out to 3.87 Å, and opposed in all of the Fe–Ru pairs at 3.92 Å and in all at 5.50 Å. The real crystal's pattern can be another.", "The remaining notes are on the crystal's structure and ground state.", "The crystal comes out as a metal with its U, which suits insulators: a U favours moments, and an order of charges or orbitals that would open a gap can be missed.", "The ground state leaves out spin–orbit coupling, which is strong on Ru, and can change or remove the moments, and with them the order and any gap."]}, "run_times": {"this_property": ["r²SCAN single point with force-theorem magnetic anisotropy, 2 runs (15 atoms, 288 k-points, spin-polarised): 32 s and 1.7 min (2,304-point k-mesh for the non-self-consistent bands) on 16 vCPUs (AMD EPYC).", "pymatgen, Ewald sums of magnetic dipoles: 1 s on 4 vCPUs (AMD EPYC).", "Together these used 36 vCPU-minutes."]}}